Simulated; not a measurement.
{"formula": "Ba2MgPt2In3", "space_group": "Cm", "property": "plasma frequency and Fermi velocity", "method": {"name": "r²SCAN", "program": "The DFT code and BoltzTraP2 26.3.1", "known_error": "In our tests on 28 metals, its plasma frequencies missed the measured ones by 13% in the median and were mostly too high, most of all in the magnets Fe and FeSn, at 1.7 and 2.6 times the measured."}, "notes": ["BoltzTraP2 interpolated the bands from 684 irreducible k-points. The sums over the Fermi surface are at 300 K, without spin–orbit coupling. The plasma frequency is Drude's, unscreened. All electrons are taken to have one mean free path λ, which isn't calculated. Correlations that make electrons heavier are left out."], "structure": {"cell": {"a": 11.614, "b": 4.545, "c": 8.115, "beta": 90.09}, "sites": [["Ba", "2a", 0, 0, 0], ["Ba", "2a", 0.0995, 0, 0.4976], ["Mg", "2a", 0.3696, 0, 0.6895], ["Pt", "2a", 0.2747, 0, -0.0005], ["Pt", "2a", 0.8278, 0, 0.5023], ["In", "2a", 0.3849, 0, 0.3103], ["In", "2a", 0.7143, 0, 0.8044], ["In", "2a", 0.7175, 0, 0.1909]], "relaxed_in": "r²SCAN", "starting_structure": "a calculated one from the Open Quantum Materials Database"}, "values": {"plasma_frequency_eV": 3.05, "rms_fermi_velocity_1e5_m_per_s": 4.67, "resistivity_times_mean_free_path_1e-16_ohm_m2": 26.2, "lowest_plasma_frequency_eV": 2.56, "highest_plasma_frequency_eV": 3.61, "resistivity_times_mean_free_path_along_best_axis_1e-16_ohm_m2": 19.5, "resistivity_times_mean_free_path_along_worst_axis_1e-16_ohm_m2": 35.2}, "ground_state": {"method": "r²SCAN", "program": "dft", "energy_above_hull_meV_per_atom": 19, "magnetic_order": "none"}, "notes_on_the_results": {"notes": ["The plasma frequency is 3.61 eV along b, 2.87 at 6° from [10−1] and 2.56 at 14° from [101], with a root mean square of 3.05. On their own k-mesh, these sums have 0.44 states per eV and atom at the Fermi level.", "The resistivity times λ is 19.5 × 10⁻¹⁶ Ω m² along b, 28.7 at 6° from [10−1] and 35.2 at 14° from [101], with a harmonic mean of 26.2."]}, "run_times": {"this_property": ["r²SCAN single point with band energies, 5 runs (8 atoms, 225 k-points): from 15 s (bands at 94 k-points) to 38 s (bands at 684 k-points) on 16 vCPUs (AMD EPYC), summing to 2.3 min.", "BoltzTraP2, band interpolation and Boltzmann transport, 3 runs (8 atoms, 5 bands): from 5 s (94 irreducible k-points) to 9 s (684 irreducible k-points) on 4 vCPUs (AMD EPYC), summing to 20 s.", "Together these used 38 vCPU-minutes."]}}